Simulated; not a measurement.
{"formula": "PtBr3", "space_group": "R-3", "property": "relaxed structure and formation energy", "method": {"name": "r²SCAN+rVV10", "program": "our DFT code"}, "notes": ["A learned potential took the relaxation's first steps, and DFT finished it. No distortion of lower symmetry was looked for, except any that an order of spins or orbitals brings, so the crystal may be unstable against one.", "The values with spin–orbit coupling rest on a further run, with no atom moved. All the others leave it out. In our tests on six compounds, our DFT code and VASP differed by 0.01 eV per atom on average in the coupling's effect on the formation energy.", "The hull is built from a list of measured and predicted phases of these elements, in the same method. Most of those were relaxed by a learned potential and then loosely by DFT, which in a few left the potential's cell as it was.", "In our tests the cohesive energies of 22 transition metals missed by 0.4 eV per atom on average, and a compound carries its elements' errors in proportion.", "A label such as Pt1 counts that element's sites, in the structure's order.", "The formation energy is relative to fcc Pt and solid Br₂.", "In our tests on compounds of Rh, Ir, Pd, Pt or Au with oxygen or a halogen, the gap in r²SCAN+rVV10 was typically 30 to 50% narrower than HSE06's, which may itself be too wide."], "caution": "Some of these results are doubtful; see the notes after them.", "structure": {"cell": {"a": 22.231, "c": 9.041}, "sites": [["Pt", "18f", 0.0082, 0.0949, 0.159], ["Pt", "18f", 0.0273, 0.2988, 0.505], ["Br", "18f", 0.0082, 0.094, 0.6865], ["Br", "18f", 0.0212, 0.2019, 0.3537], ["Br", "18f", 0.0314, 0.3034, 0.0041], ["Br", "18f", 0.0354, 0.4868, 0.3237], ["Br", "18f", 0.052, 0.6011, 0.9943], ["Br", "18f", 0.0778, 0.8984, 0.9993]], "relaxed_in": "r²SCAN+rVV10", "before_relaxation": {"source": "a measured one from the Crystallography Open Database", "space_group": "R-3", "cell": {"a": 22.318, "c": 9.034}, "sites": [["Pt", "18f", 0.0071, 0.0935, 0.1582], ["Pt", "18f", 0.0272, 0.2996, 0.5076], ["Br", "18f", 0.0069, 0.0927, 0.6871], ["Br", "18f", 0.0201, 0.2035, 0.3579], ["Br", "18f", 0.03, 0.3023, 0.0076], ["Br", "18f", 0.0355, 0.4862, 0.3236], ["Br", "18f", 0.0522, 0.6022, 0.9914], ["Br", "18f", 0.0791, 0.9008, 0.9991]]}}, "values": {"formation_energy_eV_per_atom": -0.322, "energy_above_hull_meV_per_atom": 0, "cohesive_energy_eV_per_atom": 2.96, "band_gap_eV": 1.11, "gap_is_direct": false, "least_direct_gap_eV": 1.14, "density_g_per_cm3": 6.72, "volume_Å3_per_atom": 26.87, "magnetic_order": "none", "formation_energy_with_spin_orbit_eV_per_atom": -0.31, "band_gap_with_spin_orbit_eV": 1.05, "least_direct_gap_with_spin_orbit_eV": 1.06, "dimensions_of_bonding": 3, "is_polar": false, "nearest_neighbours_Å": {"Pt–Br": 2.45}, "neighbours": {"Pt1": "5 Br (4 at 2.45 and 1 at 2.86 Å)", "Pt2": "6 Br at 2.45 to 2.58 Å [PtBr₆ octahedron, angles 86 to 92°]", "Br1, Br3, Br5 and Br6": "2 Pt at 2.45 to 2.58 Å (91 to 95° apart)", "Br2": "2 Pt at 2.50 and 2.86 Å (175° apart)", "Br4": "1 Pt at 2.45 Å"}, "shortest_distances_of_other_pairs_Å": {"Pt–Pt": 3.51}, "lowest_mixture_of_other_formulas": [{"formula": "PtBr4", "space_group": "Pbca", "share_of_atoms": 0.833, "formation_energy_eV_per_atom": -0.318, "structure_is_by_analogy": true}, {"formula": "PtBr", "space_group": "R-3m", "share_of_atoms": 0.167, "formation_energy_eV_per_atom": -0.238, "structure_is_from": "Alexandria"}], "energy_above_that_mixture_meV_per_atom": -18}, "measured": ["Measured at an unlisted temperature: a = 22.318 Å and c = 9.034 Å (Zeitschrift für anorganische und allgemeine Chemie 630, 109, 2004; COD 1537270). The relaxed volume is 0.7% smaller. In the measured cell, the relaxed fractional coordinates put every atom within 0.07 Å of its measured place.", "Measured: cohesive energy 2.67 eV per atom (heats of formation).", "Measured: density 6.504 g/cm³.", "Measured: formation enthalpy -120.9 kJ/mol (298 K).", "Measured: formation enthalpy -120.9 kJ/mol, or -0.3133 eV/atom (298 K).", "Measured: volume 27.06 Å³/atom (diffraction)."], "notes_on_the_results": {"notes": ["Through its 5 Br, Pt1 shares corners with 5 Pt (Pt–Br–Pt 91 to 175°). Through its 6 Br, Pt2 shares edges with 2 Pt, and a corner with 1 Pt (Pt–Br–Pt 175°).", "Another structure of this formula, one built by analogy with a form of PtI₃, in space group C2/c, lies 2 meV per atom above the crystal, which counts as a tie, and has nearly the same volume.", "The relaxed crystal is itself among the listed phases, one from the Materials Project, and the Materials Project or the COD lists a sample in its space group.", "No moments survive from a start with parallel spins.", "The band gap is indirect, from the zone-boundary point k = (0.5, 0.5, 0) to a point near k = (0, 0, 0.54). The least direct gap lies at Γ. Here k is in the reciprocal axes of the conventional cell."], "on_the_method": {"known_error": "On compounds with a large volume per atom in our tests, it missed measured formation enthalpies by 0.06 eV per atom and volumes by 1.7% on average. Its competing phases and elements may have used any of our builds. Put on one zero, their energies agreed within 0.13 meV per atom in nine of ten, but about one magnetic run in fifty ended in another state."}}, "run_times": {"relaxation_and_ground_state": ["The learned potential PET-MAD, first guess at the structure, which DFT may not use (48 atoms): 15 s on 4 vCPUs (AMD EPYC).", "Our DFT code, r²SCAN+rVV10 single point, 2 runs (48 atoms): 20 s (7 k-points, spin-polarised) and 21 s (36 k-points) on 16 vCPUs (AMD EPYC).", "Our DFT code, r²SCAN+rVV10 single point (48 atoms, 5 k-points): 23 s on 4 vCPUs (AMD EPYC).", "Our DFT code, r²SCAN+rVV10 relaxation (48 atoms, 7 k-points, 7 steps): 29 s on 16 vCPUs (Intel Xeon).", "Our DFT code, r²SCAN+rVV10 single point with band energies, 3 runs (48 atoms, 7 k-points): from 26 s (bands at 19 k-points) to 68 s (bands at 49 k-points) on 16 vCPUs, summing to 2.3 min.", "Our DFT code, r²SCAN+rVV10+SOC single point with band energies (48 atoms, 5 k-points, bands at 10 k-points): 56 s on 16 vCPUs (Intel Xeon).", "Together these used 73 vCPU-minutes."]}}